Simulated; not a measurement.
{"formula": "Sr2CaAu4Zn3", "space_group": "P-4m2", "property": "electric field gradients and quadrupole couplings", "method": {"name": "r²SCAN", "program": "dft", "known_error": "These runs use's own PAW data, which differ from the ground state's."}, "notes": ["The gradients are for atoms at rest. Vzz is the tensor's principal value of largest size. A coupling is the size of eQVzz/h, for the isotope's tabulated quadrupole moment Q (Stone, IAEA, INDC(NDS)-0833, 2021). A site's number counts its element's sites in the structure's order.", "Spin–orbit coupling is left out, which can move the gradients at and beside Au. In our tests it moved some heavy elements' by next to nothing, and Bi's in Bi₂Se₃ by over half."], "caution": "Some of these results are doubtful; see the notes after them.", "values": {"sites": {"Sr": {"Vzz_1e21_V_per_m2": 2.04, "asymmetry": 0.09, "isotope": "87Sr", "quadrupole_coupling_size_MHz": 15.0, "highest_NQR_line_MHz": 2.5}, "Ca": {"Vzz_1e21_V_per_m2": 1.45, "asymmetry": 0.0, "isotope": "43Ca", "quadrupole_coupling_size_MHz": 1.43, "highest_NQR_line_MHz": 0.307}, "Au1": {"Vzz_1e21_V_per_m2": 11.0, "asymmetry": 0.0, "Vzz_axis": "along c", "isotope": "197Au", "quadrupole_coupling_size_MHz": 145, "highest_NQR_line_MHz": 72.5}, "Au2": {"Vzz_1e21_V_per_m2": 8.57, "asymmetry": 0.0, "Vzz_axis": "along c", "isotope": "197Au", "quadrupole_coupling_size_MHz": 113, "highest_NQR_line_MHz": 56.6}, "Au3": {"Vzz_1e21_V_per_m2": 25.9, "asymmetry": 0.78, "Vzz_axis": "at right angles to c", "isotope": "197Au", "quadrupole_coupling_size_MHz": 343, "highest_NQR_line_MHz": 188}, "Zn1": {"Vzz_1e21_V_per_m2": -1.27, "asymmetry": 0.0, "isotope": "67Zn", "quadrupole_coupling_size_MHz": 3.74, "highest_NQR_line_MHz": 1.12}, "Zn2": {"Vzz_1e21_V_per_m2": -2.48, "asymmetry": 0.14, "isotope": "67Zn", "quadrupole_coupling_size_MHz": 7.32, "highest_NQR_line_MHz": 2.19}}}, "structure": {"cell": {"a": 4.483, "c": 11.517}, "sites": [["Sr", "2g", 0, 0.5, 0.2773], ["Ca", "1a", 0, 0, 0], ["Au", "1c", 0.5, 0.5, 0.5], ["Au", "1d", 0, 0, 0.5], ["Au", "2g", 0, 0.5, 0.84], ["Zn", "1b", 0.5, 0.5, 0], ["Zn", "2g", 0, 0.5, 0.6171]], "relaxed_in": "r²SCAN", "starting_structure": "a calculated one from the Alexandria database"}, "ground_state": {"method": "r²SCAN", "program": "dft", "energy_above_hull_meV_per_atom": 71, "magnetic_order": "none"}, "notes_on_the_results": {"notes": ["By Löwdin's projections in the DFT code, Au1's d orbitals hold 9.76 electrons, and dxy + dx²−y² − (dxz + dyz)/2 − dz² is +0.01, with z along the axis of Vzz; Au2's d orbitals hold 9.76 electrons, and dxy + dx²−y² − (dxz + dyz)/2 − dz² is +0.01, with z along the axis of Vzz; Au3's d orbitals hold 9.72 electrons, and dxy + dx²−y² − (dxz + dyz)/2 − dz² is +0.01, with z along the axis of Vzz. These counts move charge from anions to cations, so they compare only between sites with like neighbours, and to about 0.03 electron. A positive imbalance makes Vzz more positive, but uneven p orbitals, which aren't counted, often outweigh it.", "The gradient at Au1, Au2 and Au3 is less sure than the known error says. Those of linear gold(I) were 11 to 38% too small, and those of square-planar gold(III) up to 1.9 mm/s off, most of all where the measured one is near zero.", "At Sr, Ca, Zn1 and Zn2, a coarser mesh of k-points may change the gradient by up to a quarter, or by 0.04 × 10²¹ V/m² where it is small."]}, "run_times": {"this_property": ["r²SCAN single point with electric field gradients (10 atoms, 1,620 k-points): 45 s on 4 vCPUs (AMD EPYC).", "r²SCAN single point with electric field gradients on a coarser k-mesh as a check (10 atoms, 784 k-points): 87 s on 4 vCPUs (Intel Xeon).", "r²SCAN single point (10 atoms, 384 k-points): 61 s on 4 vCPUs (Intel Xeon).", "Together these used 13 vCPU-minutes."]}}